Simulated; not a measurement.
{"formula": "GdPdBi", "space_group": "F-43m", "property": "the elastic constants, and the bulk, shear and Young's moduli", "method": {"name": "small strains, starting from the crystal as relaxed in r²SCAN+D4", "program": "our DFT code", "run_in": "r²SCAN+D4", "as_run": ["Our DFT code strained the relaxed crystal, in r²SCAN+D4."], "in_general": "The cell is strained slightly along each independent direction, its atoms are relaxed, and the elastic constants are read from the stresses, in the ground state's own method and magnetic order. The moduli are Hill's means for a dense polycrystal at 0 K. They say how a perfect crystal gives at first, and nothing of when it yields or breaks. Our DFT code, VASP or ABINIT gives the forces and stresses, and our own scripts fit the constants to them. Outside our DFT code they also relax the atoms, and they correct VASP's stress for its cutoff."}, "notes": ["Our DFT code strained the relaxed crystal, in r²SCAN+D4."], "values": {"bulk_modulus_in_GPa": 87, "shear_modulus_in_GPa": 41, "Young's_modulus_in_GPa": 107}, "structure": {"cell": {"a": 6.707}, "sites": [["Gd", "4a", 0, 0, 0], ["Pd", "4c", 0.25, 0.25, 0.25], ["Bi", "4b", 0.5, 0.5, 0.5]], "relaxed_in": "r²SCAN+D4", "starting_structure": "a calculated one from the Materials Project"}, "notes_on_the_results": {"notes": ["Elastic constants in GPa (atoms relaxed under strains of about 1%, averaged over magnetic domains): C₁₁ = 142, C₁₂ = 59.2, C₄₄ = 41.7.", "A polycrystal, by Hill's mean: bulk modulus 86.7 GPa, shear modulus 41.5 GPa, Young's modulus 107 GPa, Poisson's ratio 0.29.", "A scan of these strained cells with the program dftd4 found no sharp step in D4."]}, "run_times": {"this_calculation": ["Our DFT code, r²SCAN+D4 relaxation in a fixed cell for the elastic constants, 5 runs (6 atoms, 14×14×14 k-mesh, spin-polarised, 3 steps): 86 s to 7.0 min each on 16 vCPUs, summing to 21 min.", "dftd4, D4 dispersion coefficients under strain (6 atoms): 1 s on 4 vCPUs (AMD EPYC).", "Together these used 5.7 vCPU-hours."]}}